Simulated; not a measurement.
{"formula": "NaNiRuF6", "space_group": "C2/m", "property": "refractive index and optical absorption", "method": {"name": "r²SCAN+U by independent particles, moved to HSE06's gap, without excitons, local fields, phonons or spin–orbit coupling", "program": "dft", "known_error": "We have no test on magnets, and in our tests on 54 other crystals with direct gaps over 1.2 eV, it missed the refractive index measured below the gap by 3% on average."}, "notes": ["The onsets share the error of HSE06's gap. In our tests on 44 magnetic insulators of 3d metals, HSE06 missed the measured gap, mostly an edge of absorption, by 0.7 eV on average, and was usually too wide.", "Coordinates of k are in the reciprocal axes of the conventional cell.", "The remaining notes are on the crystal's structure and ground state.", "r²SCAN+U can choose the wrong magnetic order, or give one to a crystal that really has none."], "caution": "Some of these results are doubtful; see the notes after them.", "structure": {"cell": {"a": 12.64, "b": 7.442, "c": 7.292, "beta": 124.57}, "sites": [["Na", "4i", 0.2801, 0, 0.3901], ["Ni", "2a", 0, 0, 0], ["Ni", "2c", 0, 0, 0.5], ["Ru", "4e", 0.25, 0.25, 0], ["F", "4i", 0.0727, 0, 0.3211], ["F", "4i", 0.3256, 0, 0.1069], ["F", "8j", 0.1267, 0.1981, 0.6798], ["F", "8j", 0.1319, 0.1913, 0.0873]], "relaxed_in": "r²SCAN+U (U = 2.4 eV on Ni)", "starting_structure": "a calculated one from the Alexandria database"}, "values": {"refractive_index_at_long_wavelengths": 1.5, "electronic_permittivity": 2.26, "refractive_index_at_589_nm": 1.53, "refractive_index_at_589_nm_by_polarisation": {"along a": 1.5, "perpendicular to the ab plane": 1.53, "along b": 1.56}, "birefringence_at_long_wavelengths": 0.039, "birefringence_at_589_nm": 0.058, "abbe_number": null, "onset_of_direct_absorption_at_1_per_μm_eV": 2.96, "onset_above_band_gap_eV": 0.44, "onset_of_direct_absorption_at_10_per_μm_eV": 4.58, "direct_absorption_at_589_nm_per_μm": 0, "efficiency_of_an_ideal_solar_cell_0.5_μm_thick_by_direct_absorption_percent": 2.7}, "ground_state": {"method": "r²SCAN+U", "program": "dft", "energy_above_hull_meV_per_atom": 108, "magnetic_order": "ferrimagnetic"}, "notes_on_the_results": {"notes": ["Every transition is moved up by 1.87 eV, which makes the least direct gap 2.53 eV, as in HSE06. That is also its band gap, to within 0.02 eV.", "The transition across r²SCAN+U's least direct gap, at the zone-boundary point k = (1, 0, 0), is forbidden or nearly so: its Kane energy 2|p|²/m is under 0.01 eV. No transition at that point up to 3.0 eV higher has a mean Kane energy of 1 eV.", "Direct absorption that is under 1 per μm, but can still matter in a thick piece, begins at the least direct gap of 2.53 eV.", "Some polarisation reaches 1 per μm at 2.95 eV, but from 3.12 to 4.32 eV none does, and only at 4.80 eV do they all. The first polarisation lies along b and the last at 22° from a, 90° apart. In between, the strongest absorption falls back to 0.00 per μm, at 3.36 eV.", "Up to 10 eV, the mean ε₂, smoothed by 0.1 eV, has peaks of 0.19 at 3.0 eV, 0.81 at 4.7 eV and 1.0 at 7.5 eV.", "The mean index rises by 0.0296 from 656 to 486 nm, for an Abbe number of 17.8, which doesn't count, since the crystal absorbs at or near those wavelengths.", "Sunlight (AM1.5G) offers 6.0 mA/cm² above the band gap of 2.52 eV, of which a film 500 nm thick on a mirror, with no reflection at its front, absorbs 1.3. With only the radiative loss of a perfect absorber with that gap, a film's efficiency would be 2.7%. That is as uncertain as the absorption near the edge.", "The shift exceeds the gap that it corrects, so the strength of the absorption near the edge is uncertain. Where that absorption is strong, the index is uncertain too, even at long wavelengths. In a magnet one shift for all transitions is crude, and those within an ion's own shell, which colour many such crystals, are missing.", "A weaker band lies below the main absorption, and the onset at 1 per μm may be either's.", "The remaining notes are on the crystal's structure and ground state.", "The crystal's relaxation moved far from the starting structure.", "The crystal's relaxation began in space group Imma with 18 atoms in the primitive cell, and didn't keep that symmetry.", "The crystal has moments on Ru, which has no U, and in our tests on such compounds the gap in r²SCAN+U was typically a third of HSE06's.", "The ground state leaves out spin–orbit coupling, which is strong on Ru, and can change or remove the moments, and with them the order and any gap."]}, "run_times": {"this_property": ["HSE06 single point with band energies (18 atoms, 3×3×3 k-mesh, bands at 7 k-points, spin-polarised): 89 s on 16 vCPUs (Intel Xeon).", "r²SCAN+U single point with independent-particle optics (18 atoms, 5×5×5 k-mesh, 165 bands, k·p interpolation between the k-points, spin-polarised): 2.1 min on 16 vCPUs (Intel Xeon).", "r²SCAN+U single point with independent-particle optics (18 atoms, 5×5×5 k-mesh, 1 k-point for the optics, 44 empty bands, spin-polarised): 1.8 min on 16 vCPUs (Intel Xeon).", "Together these used 86 vCPU-minutes."]}}